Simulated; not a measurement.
{"formula": "MgZn7Se8", "space_group": "F-43m", "property": "point defect", "of": {"defect": "Li on Zn's site", "site": ["Zn", "4b", 0.5, 0.5, 0.5]}, "method": {"name": "HSE06 supercell at one k-point, with the atoms relaxed from where r²SCAN left them after a search in PBEsol, and corrected for its size, with r²SCAN's changes of energy in a larger supercell of 128 atoms", "program": "VASP 6.6.1, with our DFT code for the band gap and the permittivities, and pydefect 0.10.1 for the correction", "known_error": "Only two deep acceptors' levels were checked, which were 0.06 and 0.13 eV deeper than measured; those tests had no larger supercell and no relaxation in the hybrid."}, "notes": ["This Li has no valence electron left to give once the defect's charge is −1, so at +1 the further holes are on the host's atoms, some of which may have formed a new bond. Only the nearest neighbours are listed, so longer bonds may be left out. An element's sites are numbered in the order in which the structure lists them.", "The remaining notes are on the crystal's structure and ground state.", "The gap in r²SCAN is typically 20 to 30% too narrow, by our tests."], "caution": "Some of these results are doubtful; see the notes after them.", "values": {"host_band_gap_eV": 2.49, "stable_charges": [1, 0, -1], "transition_levels": [{"charges": "+1/0", "above_valence_band_eV": 0.03, "below_conduction_band_eV": 2.46}, {"charges": "0/-1", "above_valence_band_eV": 0.13, "below_conduction_band_eV": 2.36, "kind": "shallow acceptor"}]}, "structure": {"cell": {"a": 11.402}, "sites": [["Mg", "4a", 0, 0, 0], ["Zn", "4b", 0.5, 0.5, 0.5], ["Zn", "24g", 0, 0.25, 0.25], ["Se", "16e", 0.128, 0.128, 0.128], ["Se", "16e", 0.6251, 0.6251, 0.6251]], "relaxed_in": "r²SCAN", "starting_structure": "an ordered model of a disordered alloy, made by putting other elements into a structure from the Materials Project or the Crystallography Open Database and relaxing it with the learned potential PET-OMat"}, "ground_state": {"method": "r²SCAN", "program": "our DFT code", "energy_above_hull_meV_per_atom": 9, "magnetic_order": "none"}, "notes_on_the_results": {"notes": ["Charges from +1 to −1 were calculated, in a supercell of 64 atoms whose images lie 11.4 Å apart. There, at one mean-value k-point, away from Γ, VASP relaxed 17 defect structures with PBEsol, and then, with r²SCAN, the best at each charge that the defect held. A relaxation stops, often at its first step in the second functional, once it is predicted to gain under 4 meV more in the first or 8 meV in the second, and that gain is counted. One that runs out of steps may have up to 50 meV left. The size correction (after Kumagai and Oba) uses a static permittivity of 9.1. Each of two sites of Zn had its own search through the charges. The numbers here are for the site Zn1, on which the defect costs least in r²SCAN, to within 0.05 eV, at a charge of −1.", "VASP then relaxed the perfect cell and three of the defect's structures in HSE06, on the same lattice. The perfect cell's atoms hardly moved. The valence-band top is the perfect cell's highest level, moved by r²SCAN's step from its k-point to the true top, and the gap of 2.5 eV is HSE06's by our DFT code.", "With r²SCAN, VASP also relaxed the states that are stable or nearly so in a larger supercell, of 128 atoms whose images lie 16.1 Å apart, and corrected them likewise. That changed their energies by +0.04 eV at +1 and +0.01 eV at −1. HSE06 wasn't run in that cell, and its energies at those charges are given the same changes.", "As the Fermi level rises through the gap, the defect's charge goes from +1 to 0, then −1. (+1/0) lies 0.03 eV above the valence-band top and 2.46 eV below the conduction-band bottom. (0/−1) is shallow: no deeper state of its hole was found, and a hydrogen-like model with a calculated band mass of 0.8 free-electron masses binds it by roughly 0.13 eV.", "Counting from the valence-band top, the study from r²SCAN's energies, in the same gap, has (0/−1) shallow, about 0.13 eV from the valence-band top by a hydrogen-like model.", "At a charge of −1, it has 4 Se at 2.49 Å, where Zn had 4 Se at 2.47 Å. At a charge of +1, it has 4 Se at 2.37 to 2.52 Å, where Zn had 4 Se at 2.47 Å, and lies 0.5 Å off the site, and 2 Se atoms have moved 0.9 Å off their sites.", "In HSE06 some of the charge is in a band at a charge of 0, so that state is left out.", "The defect's own relaxation in HSE06 gained 0.04 eV at +1 and 0.01 eV at −1.", "The levels on the other site are only for information, and are from r²SCAN's energies in the first supercell, counted from HSE06's valence-band top. On Zn2 it costs 0.04 eV more in mid-gap, and has (0/−1) shallow, about 0.13 eV from the valence-band top by a hydrogen-like model.", "These further numbers aren't settled. A state at a charge of 0 isn't counted, since some of the charge is in a band. If it is counted, then by HSE06's own states, at +1, 0 and −1, (0/−1) lies 0.20 eV above the valence-band top. The energy of so spread a hole depends on the cell. At its one k-point, the perfect crystal's highest filled level lies 0.12 eV below the valence-band top, and the hole gains up to 0.09 eV by exchange with itself.", "A shallow level's depth isn't the hybrid's own, since the model takes its mass and permittivity from the study in r²SCAN. The level (+1/0) lies so near the valence-band top that the charge +1 may not be stable. HSE06 often makes so wide a gap too narrow, by a few tenths of an eV or, in the widest, by over 2 eV, so levels may lie further from one edge or both than is given, and one just inside the true gap may be missed."]}, "run_times": {"this_property": ["Our DFT code, r²SCAN single point (16 atoms, 3×3×3 k-mesh): 11 s on 4 vCPUs (AMD EPYC).", "Our DFT code, HSE06 single point with band energies (16 atoms, 3×3×3 k-mesh, bands at 1 k-point): 47 s on 16 vCPUs (AMD EPYC).", "Our DFT code, r²SCAN single point with band energies (16 atoms, 4×4×4 k-mesh, bands at 4 k-points): 15 s on 4 vCPUs (AMD EPYC).", "Our DFT code, r²SCAN DFPT Γ-point phonons, permittivity and Born charges with their ground state (16 atoms, 4×4×4 k-mesh, further k-points of its own for the field's response): 81 s on 16 vCPUs (AMD EPYC).", "pydefect, finite-size charge corrections, 19 runs: 2 to 3 s each on 4 vCPUs (AMD EPYC), summing to 51 s.", "Its runs, timed or not, include those on the perfect crystal, and the semilocal search for the defect's structures."]}}